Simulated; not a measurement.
{"what": "the O 1s, W 4f and Al 2p XPS lines at a defect", "defect": "interstitial O", "place": "1.4 Å from the electrode's outer plane at interface 1", "stack": "amorphous Al₂O₃ between W(110) electrodes with 6.2 more O per nm²", "series": ["XPS lines: Interstitial O, in a stack of amorphous Al₂O₃ between W(110) electrodes with 6.2 more O per nm², by its depth", "XPS lines: Interstitial O at the interface, for amorphous Al₂O₃ between electrodes, by the electrode"], "model": "The clean cell has 259 atoms and an area of 114 Å², with sides of 10.4 and 11.0 Å. It repeats the electrode and the oxide with no vacuum, so it's a shorted capacitor with two interfaces, whose outer planes of metal are 19.1 Å apart. The electrode is 5 atomic planes of bcc W(110). It has r²SCAN's lattice. The oxide has 7 O atoms beyond its formula for each interface. So thin a glass lies partly in layers along the electrodes. The learned potential PET-MAD melted the oxide and cooled it over 19 ps to its bulk's density, with springs that kept the electrode whole and the layers from mixing. r²SCAN took the lowest of 3 such stacks, tried 14 local disturbances on it (none of the last round lowered it by over 0.06 eV), and relaxed its atoms and period. It is one model, and a real interface has many structures. A barrier comes from a straight line through the oxide's inner potentials, extended towards the metal, though in a glass they can bend. ", "method": "XPS binding energies by ΔSCF in VASP 6.6.1, with plane waves to 420 eV and PAW potentials, in the meta-GGA r²SCAN, the meta-GGA LAK and the GGA PBEsol, each self-consistent. A binding energy is the total energy with one core electron taken from one atom, less the ground state's, with the atoms held. The valence electrons relax about the hole. The hole is spherical and has no spin, and the other core electrons are frozen, so there are no multiplets, spin–orbit splittings, satellites or widths. The structures were relaxed beforehand in our DFT code's r²SCAN. The runs have the one k-point (¼, ¼, 0), 0.2 eV of Gaussian smearing and no spin. The electron goes to the Fermi level, so the cell stays neutral. The hole's periodic images are removed by this study's own model of a Gaussian charge between grounded plates, with the oxide's calculated optical permittivity. The metal's electrons screen the hole, partly on its own atom, whose gain is counted in the bands within about 1 eV of the Fermi level. Holes are made only in the metal and within about 5.5 Å of it, since in so small a cell a further one and its images can pull the oxide's conduction band down to the Fermi level. The defect has the lowest form that a search found near its site, from starts that were built by rule or proposed by learned potentials. It's named as it was built, and its bonds show what it became. Only a few of the added and near atoms have a hole. Most near ones were picked for a bond to an added atom or for the largest change of their potential in our DFT code, so they aren't typical. The Fermi level sets its charge. Its own images are removed by that model too, with the static permittivity and a charge that is fitted to the far atoms' levels. The PAW files are Al_GW, O and W_sv_GW. Where mixing didn't settle, a run went on by direct minimisation, and any error from FEXCP is that first try's.", "known_errors": "Against measurements, this study's HSE06 values (r²SCAN's at metals) were off on average by 0.32 eV (28.4%) in 55 shifts of atoms at interfaces or defects (with the right sign in 50 of the 51 of 0.3 eV or more), 0.33 eV (12.1%) in 16 shifts between layers (with the right sign in 16 of the 16 of 0.3 eV or more) and 0.42 eV (42% of a typical shift of 1 eV) in 38 lines counted from another element's or from a metal's Fermi level. Our marks are 25% with nine right signs in ten for each of the first two groups, and 0.5 eV for the third. By those, the first misses. Without GeO₂'s values, whose miss led us to change Ge's PAW file, the first group was 0.29 eV (26.6%) off, and the first misses. 49 more measured values have no calculated one. A measured peak's assignment to a bonding is itself often inferred, and some were measured on another shell, as Ga's and Ge's 3d. Of the shifts in the first two groups, O's 12 were 0.50 eV (32.1%) off; W's 3 were 0.08 eV (22%) off, too small. As a test of the frozen core, HSE06's shifts between gas molecules were set against all-electron ΔSCF in PySCF: O 1s was, on average over 15 shifts, 0.02 eV (1%) off; W 4f was, in one shift, 0.20 eV (5%) too large; Al 2p was, on average over 2 shifts, 0.15 eV (12%) off. The oxide's binding energies include this model's interface dipole, and are probably too high: against 18 measurements, such stacks' barriers for electrons in our DFT code's HSE06 were 0.8 eV off on average (25%) with oxidised interfaces and 1.3 eV (42%) with stoichiometric ones, mostly too low. In r²SCAN, in two stacks on Ru, a 4 × 4 mesh of k-points lowered the metal's line by 0.12 to 0.13 eV, which can be most of a metal atom's shift, and six of the oxide's by up to 0.06 eV (6% of a shift of 1 eV). In four stacks, twice the area moved eight of the oxide's lines by −0.07 to +0.12 eV. It raised most those whose hole draws part of an electron into the oxide, as happens where the barrier is low. ", "conventions": "A shift is positive where the binding energy is higher, and counts from a layer's mean line in the clean stack: O 1s and Al 2p from that of the amorphous Al₂O₃ and W 4f from that of the electrode. A mean line is that of the layer's regular inner atoms, with their mean initial state and the mean screening of up to three of them. In the oxide they are those 3 to 5.5 Å from the metal, which screens them more than it would a thick film, and so unevenly that this zero is uncertain by a few tenths of an eV. A shift's initial-state part is that of the core's Kohn–Sham level in the ground state, and its final-state part is the rest, which comes from how the hole is screened. Each binding energy is calculated as a difference from the same line in a gas, and put on an absolute scale by the measured O 1s at 539.9 eV in H₂O (as given in Huang, J. Chem. Theory Comput., 20, 7990, 2024), W 4f₇/₂ at 37.92 eV in W(CO)₆ (as given in Chen, Lawrence Berkeley Laboratory preprint LBL-11443, 1980) and Al 2p at 79.33 eV in Al(C₅H₇O₂)₃ (as given in Schaaf, Lawrence Berkeley Laboratory preprint LBL-4176, 1975, on an old scale that is probably about 0.2 eV low). A shift uses no measured value. Bader charges are our DFT code's, in r²SCAN, without the hole. Atoms keep their numbers in the clean stack. A depth counts from the plane that divides two layers, which an interface's own atoms can lie on either side of. Added atoms follow the last. A change is an atom's binding energy with the defect, less its own in the clean stack. Places in Å count from the defect's centre, with z across the layers.", "mean_lines_of_the_clean_stack": [{"line": "W 4f", "layer": "electrode", "inner_atoms": 16, "of_which_a_hole_counts_in_the_mean": 1, "shift_eV": "the zero", "W 4f₇/₂ binding energy from the Fermi level, eV": {"r²SCAN": 31.12, "LAK": 31.19, "PBEsol": 31.16}, "standard_deviation_of_their_initial_state_shifts_in_PBEsol_eV": 0.02}, {"line": "Al 2p", "layer": "amorphous Al₂O₃", "inner_atoms": 24, "of_which_a_hole_counts_in_the_mean": 3, "shift_eV": "the zero", "Al 2p binding energy from the Fermi level, eV": {"r²SCAN": 75.48, "LAK": 75.54, "PBEsol": 75.42}, "standard_deviation_of_their_initial_state_shifts_in_PBEsol_eV": 0.29, "part of the line that is screening by the other layers, in the continuum model, eV": -0.61}, {"line": "O 1s", "layer": "amorphous Al₂O₃", "inner_atoms": 35, "of_which_a_hole_counts_in_the_mean": 3, "shift_eV": "the zero", "O 1s binding energy from the Fermi level, eV": {"r²SCAN": 532.08, "LAK": 532.12, "PBEsol": 532.11}, "standard_deviation_of_their_initial_state_shifts_in_PBEsol_eV": 0.33, "part of the line that is screening by the other layers, in the continuum model, eV": -0.52}], "the_same_atoms_in_the_clean_stack": [{"atom": "W79", "place": "in the electrode's outer plane at interface 1", "bonds_angstrom": {"O244": 2.121, "W59": 2.61, "W80": 2.617, "W72": 2.644, "W62": 2.656, "W78": 2.716, "W76": 3.007, "W55": 3.07, "W64": 3.097, "W74": 3.171}, "bader_charge": 0.26, "W 4f shift, eV": {"r²SCAN": -0.18, "LAK": -0.21, "PBEsol": -0.16}, "parts_of_PBEsol's_shift_eV": {"initial_state": -0.05, "final_state": -0.11}, "W 4f₇/₂ binding energy from the Fermi level, eV": {"r²SCAN": 30.94, "LAK": 30.99, "PBEsol": 31.0}}, {"atom": "Al150", "place": "3.9 Å into the amorphous Al₂O₃ from the electrode's outer plane at interface 1", "bonds_angstrom": {"O237": 1.743, "O121": 1.826, "O82": 1.83, "O214": 1.907, "O210": 2.063}, "bader_charge": 2.59, "Al 2p shift, eV": {"r²SCAN": -0.09, "LAK": -0.06, "PBEsol": -0.11}, "parts_of_PBEsol's_shift_eV": {"initial_state": -0.22, "final_state": 0.11}, "Al 2p binding energy from the Fermi level, eV": {"r²SCAN": 75.39, "LAK": 75.48, "PBEsol": 75.31}, "its_gain_of_electrons_with_the_hole_in_r²SCAN": 0.04}, {"atom": "O121", "place": "3.3 Å into the amorphous Al₂O₃ from the electrode's outer plane at interface 1", "bonds_angstrom": {"Al141": 1.719, "Al167": 1.799, "Al150": 1.826}, "bond_angles_degrees": [95, 120, 145], "bader_charge": -1.74, "O 1s shift, eV": {"r²SCAN": -0.04, "LAK": 0.0, "PBEsol": -0.06}, "parts_of_PBEsol's_shift_eV": {"initial_state": -0.1, "final_state": 0.04}, "O 1s binding energy from the Fermi level, eV": {"r²SCAN": 532.04, "LAK": 532.12, "PBEsol": 532.05}, "its_gain_of_electrons_with_the_hole_in_r²SCAN": 0.0}], "with_the_defect": [{"place": "1.4 Å outside the electrode's outer plane at interface 1", "new_bonds_angstrom": {"W76–O260": 2.14, "W79–O260": 2.17, "W80–O260": 2.06, "Al150–O260": 2.17}, "atoms_with_a_hole": [{"atom": "O260", "which": "added", "place": "1.4 Å outside the electrode's outer plane at interface 1", "bonds_angstrom": {"W80": 2.057, "W76": 2.141, "W79": 2.17, "Al150": 2.173}, "bader_charge": -1.25, "O 1s shift, eV": {"r²SCAN": -1.36, "LAK": -1.49, "PBEsol": -1.1}, "parts_of_PBEsol's_shift_eV": {"initial_state": 0.66, "final_state": -1.76}, "O 1s binding energy from the Fermi level, eV": {"r²SCAN": 530.72, "LAK": 530.62, "PBEsol": 531.01}}, {"atom": "W79", "which": "bonded to the added O", "place": "in the electrode's outer plane at interface 1", "bonds_angstrom": {"O244": 2.105, "O260": 2.17, "W59": 2.637, "W80": 2.658, "W78": 2.738, "W62": 2.753, "W55": 3.126, "W64": 3.162, "W74": 3.189}, "bader_charge": 0.52, "W 4f shift, eV": {"r²SCAN": 0.16, "LAK": 0.14, "PBEsol": 0.17}, "parts_of_PBEsol's_shift_eV": {"initial_state": 0.29, "final_state": -0.12}, "W 4f₇/₂ binding energy from the Fermi level, eV": {"r²SCAN": 31.28, "LAK": 31.33, "PBEsol": 31.32}, "change_eV": {"r²SCAN": 0.34, "LAK": 0.34, "PBEsol": 0.32}, "parts_of_PBEsol's_change_eV": {"initial_state": 0.34, "final_state": -0.02}}, {"atom": "Al150", "which": "bonded to the added O", "place": "3.6 Å into the amorphous Al₂O₃ from the electrode's outer plane at interface 1", "bonds_angstrom": {"O237": 1.762, "O121": 1.857, "O214": 1.927, "O82": 1.996, "O210": 2.021, "O260": 2.173}, "bader_charge": 2.6, "Al 2p shift, eV": {"r²SCAN": -0.24, "LAK": -0.22, "PBEsol": -0.22}, "parts_of_PBEsol's_shift_eV": {"initial_state": -0.32, "final_state": 0.1}, "Al 2p binding energy from the Fermi level, eV": {"r²SCAN": 75.23, "LAK": 75.33, "PBEsol": 75.2}, "its_gain_of_electrons_with_the_hole_in_r²SCAN": 0.03, "change_eV": {"r²SCAN": -0.15, "LAK": -0.15, "PBEsol": -0.12}, "parts_of_PBEsol's_change_eV": {"initial_state": -0.1, "final_state": -0.02}}, {"atom": "O121", "which": "2.7 Å from the defect's centre", "place": "3.3 Å into the amorphous Al₂O₃ from the electrode's outer plane at interface 1", "bonds_angstrom": {"Al141": 1.701, "Al167": 1.786, "Al150": 1.857}, "bond_angles_degrees": [94, 116, 149], "bader_charge": -1.72, "O 1s shift, eV": {"r²SCAN": -0.36, "LAK": -0.34, "PBEsol": -0.33}, "parts_of_PBEsol's_shift_eV": {"initial_state": -0.42, "final_state": 0.09}, "O 1s binding energy from the Fermi level, eV": {"r²SCAN": 531.72, "LAK": 531.78, "PBEsol": 531.78}, "its_gain_of_electrons_with_the_hole_in_r²SCAN": 0.0, "change_eV": {"r²SCAN": -0.33, "LAK": -0.34, "PBEsol": -0.27}, "parts_of_PBEsol's_change_eV": {"initial_state": -0.32, "final_state": 0.05}}], "near_atoms_angstrom": {"O260": [0.0, 0.0, 0.0], "W80": [0.97, -1.18, -1.38], "W76": [-1.62, -0.36, -1.36], "W79": [0.69, 1.47, -1.44], "Al150": [-0.11, -0.04, 2.17], "O121": [-1.42, 1.25, 1.92], "O247": [0.48, -2.67, 0.04], "O244": [-0.38, 2.69, -0.1], "O101": [2.63, -0.8, -0.12], "O210": [1.54, 1.12, 2.11], "O248": [-2.91, -0.13, 0.14], "O237": [1.12, -1.29, 2.37], "O214": [-1.62, -1.24, 2.24], "W72": [-1.83, 2.3, -1.58], "Al141": [-0.84, 2.83, 1.62], "Al167": [-2.77, 0.08, 1.93], "Al165": [1.9, -2.49, 1.32]}, "PBEsol's initial-state changes of the near atoms' lines, with no hole, eV": {"W80 4f": 0.24, "W76 4f": 0.26, "W79 4f": 0.34, "Al150 2p": -0.1, "O121 1s": -0.32, "O247 1s": 0.05, "O244 1s": 0.04, "O101 1s": -0.01, "O210 1s": -0.11, "O248 1s": -0.06, "O237 1s": -0.24, "O214 1s": -0.24, "W72 4f": -0.01, "Al141 2p": -0.14, "Al167 2p": -0.24, "Al165 2p": -0.09}}], "agreement_of_the_functionals_on_the_changes": {"margin": 0.1, "all methods": {"on_each_atom's_sign": {"agree": 3, "disagree": 0}, "on_each_pair's_order": {"agree": 3, "disagree": 0}}, "LAK against r²SCAN": {"on_each_atom's_sign": {"agree": 3, "disagree": 0}, "on_each_pair's_order": {"agree": 3, "disagree": 0}, "mean_difference": -0.00333, "mean_absolute_difference_as_percent_of_the_mean_size": 1.2, "mean_absolute_difference_in_changes_between_atoms_as_percent_of_their_mean_size": 1.5}, "PBEsol against r²SCAN": {"on_each_atom's_sign": {"agree": 3, "disagree": 0}, "on_each_pair's_order": {"agree": 3, "disagree": 0}, "mean_difference": 0.0233, "mean_absolute_difference_as_percent_of_the_mean_size": 13.4, "mean_absolute_difference_in_changes_between_atoms_as_percent_of_their_mean_size": 11.9}}, "median minutes for one hole on 32 CPUs, with each functional starting from the last one's orbitals": {"PBEsol": 10.6, "r²SCAN": 6.6, "LAK": 7.3}, "run_times": ["single points of the ground state in VASP, in PBEsol, then r²SCAN, then LAK, 2 runs (259 to 260 atoms): 1,320 to 1,921 s each on 32 vCPUs (AMD EPYC).", "single points with a core hole in VASP, in PBEsol, then r²SCAN, then LAK, 14 runs (259 to 260 atoms): 878 to 2,945 s each on 32 vCPUs (AMD EPYC, Intel Xeon)."]}